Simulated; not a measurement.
{"formula": "Cs2USe3", "space_group": "C2/m", "property": "refractive index and optical absorption", "method": {"name": "r²SCAN+rVV10 by independent particles, moved to HSE06's gap, without excitons, local fields, phonons or spin–orbit coupling", "program": "dft", "known_error": "We have no test on magnets, and in our tests on 54 other crystals with direct gaps over 1.2 eV, it missed the refractive index measured below the gap by 3% on average."}, "notes": ["Spin–orbit coupling, which is left out, splits a partly filled f shell, and may change the gap and this spectrum markedly.", "The onsets share the error of HSE06's gap. We have no test on such magnets, and in our tests on four magnetic dioxides of actinides HSE06 missed the measured gap by 0.3 eV on average.", "Coordinates of k are in the reciprocal axes of the conventional cell.", "The remaining notes are on the crystal's structure and ground state.", "A partly filled 5f shell has several states in r²SCAN, and a calculation can end in one that is up to 0.1 eV per atom above the lowest, with another gap and another ranking of the magnetic orders.", "The ground state's moments on uranium are the spins alone, without the orbital moments that spin–orbit coupling brings. The real moments on uranium, and their order, may be quite different, or they may vanish.", "r²SCAN puts the filled 5f levels of uranium too high and the empty ones too low, so the real gap may be much wider than r²SCAN's.", "r²SCAN+rVV10 can choose the wrong magnetic order, or give one to a crystal that really has none."], "caution": "Some of these results are doubtful; see the notes after them.", "values": {"refractive_index_at_long_wavelengths": 2.15, "electronic_permittivity": 4.62, "refractive_index_at_589_nm": 2.27, "refractive_index_at_589_nm_by_polarisation": {"perpendicular to the ab plane": 2.18, "along a": 2.31, "along b": 2.31}, "birefringence_at_long_wavelengths": 0.079, "birefringence_at_589_nm": 0.129, "abbe_number": null, "onset_of_direct_absorption_at_1_per_μm_eV": 2.53, "onset_above_band_gap_eV": 0.01, "onset_of_direct_absorption_at_10_per_μm_eV": 3.52, "direct_absorption_at_589_nm_per_μm": 0, "efficiency_of_an_ideal_solar_cell_0.5_μm_thick_by_direct_absorption_percent": 7.5}, "structure": {"cell": {"a": 7.761, "b": 13.379, "c": 8.752, "beta": 107.41}, "sites": [["Cs", "2a", 0, 0, 0], ["Cs", "2d", 0, 0.5, 0.5], ["Cs", "4g", 0, 0.3531, 0], ["U", "4h", 0, 0.1681, 0.5], ["Se", "4i", 0.1723, 0, 0.6898], ["Se", "8j", 0.2342, 0.1975, 0.3016]], "relaxed_in": "r²SCAN+rVV10", "starting_structure": "a guess, made by putting other elements into another crystal's structure, and relaxing or resizing it with learned potentials"}, "ground_state": {"method": "r²SCAN+rVV10", "program": "dft", "energy_above_hull_meV_per_atom": 0, "magnetic_order": "antiferromagnetic"}, "notes_on_the_results": {"notes": ["Every transition is moved up by 1.68 eV, which makes the least direct gap 2.52 eV, as in HSE06. That is also its band gap. The spectrum's run in the DFT code moved the transitions up by 1.60 eV, and our own script moved them from there to HSE06's direct gap, keeping their dipoles and finding the change in ε₁ by the Kramers–Kronig relation.", "The transition across r²SCAN+rVV10's least direct gap, at a point near k = (0.63, 0, −0.51), is forbidden or nearly so: its Kane energy 2|p|²/m is under 0.01 eV. No transition at that point up to 3.0 eV higher has a mean Kane energy of 1 eV.", "Some polarisation reaches 1 per μm at 2.52 eV, and at 2.62 eV all of them do, a spread of 0.10 eV. The first polarisation lies along a and the last perpendicular to the ab plane, 87° apart.", "Up to 10 eV, the mean ε₂, smoothed by 0.1 eV, has 5 peaks, of which the lowest in energy and the most prominent are 0.76 at 2.7 eV, 2.9 at 3.8 eV, 4.6 at 6.1 eV and 5.5 at 9.1 eV.", "The mean index rises by 0.2385 from 656 to 486 nm, for an Abbe number of 5.3, which doesn't count, since the crystal absorbs at or near those wavelengths.", "The mean indices, the absorption, its onsets and the efficiency are from n and k averaged over the three principal polarisations, whose permittivities are the eigenvalues of the complex tensor. The electronic permittivity is the mean of those eigenvalues in the static limit, and so needn't be the mean index squared.", "Sunlight (AM1.5G) offers 5.9 mA/cm² above the band gap of 2.52 eV, of which a film 500 nm thick on a mirror, with no reflection at its front, absorbs 3.7. With only the radiative loss of a perfect absorber with that gap, a film's efficiency would be 7.5%. That is as uncertain as the absorption near the edge.", "The shift exceeds the gap that it corrects, so the strength of the absorption near the edge is uncertain. Where that absorption is strong, the index is uncertain too, even at long wavelengths. In a magnet one shift for all transitions is crude, and those within an ion's own shell, which colour many such crystals, are missing. With uranium, spin–orbit coupling could lower the edge by anything from almost nothing to about 1.2 eV, and no value from this spectrum is corrected for that. If p, d or f levels of uranium form a band edge, spin–orbit coupling mixes them, which can brighten a weak or forbidden transition, though not one that parity forbids, and can shrink the spread between polarisations. r²SCAN+rVV10 misplaces the f levels of uranium, so the transitions from or to them are unreliable.", "The HSE06 gap to which the spectrum is moved is itself unsure. Another state of the electrons lies only 1.0 meV per atom above the one that is taken, and has a gap of about 2.3 eV, so the shift hangs on a very small difference in energy."]}, "run_times": {"this_property": ["HSE06 single point with band energies (12 atoms, 3×3×3 k-mesh, bands at 8 k-points, spin-polarised): 15 min on 16 vCPUs (AMD EPYC).", "HSE06 single point with band energies (12 atoms, 3×3×3 k-mesh, bands at 8 k-points, spin-polarised): 14 min on 32 vCPUs (AMD EPYC).", "PBEsol+U single point, 2 runs (12 atoms, 8 k-points, spin-polarised): 10 to 31 s each on 4 vCPUs (AMD EPYC).", "PBEsol+U search for the lowest filling of the orbitals (12 atoms, 8 k-points, spin-polarised, light settings): 3.4 min on 4 vCPUs (AMD EPYC).", "r²SCAN+rVV10 single point with independent-particle optics, 2 runs (12 atoms, 96 k-points, spin-polarised): 96 s (1 k-point for the optics, 45 empty bands) and 13 min (98 empty bands, k·p interpolation between the k-points) on 16 vCPUs (AMD EPYC).", "Together these used 16 vCPU-hours.", "Of these, the runs added for an absorption spectrum (methods run: r²SCAN+rVV10) used 4.0 vCPU-hours.", "A calculation may also rest on runs that weren't added for it."]}}